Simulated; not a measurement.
{"property": "adsorption energy", "adsorbate": "WF6", "adsorbate_name": "tungsten hexafluoride", "adsorbate_formula": "F6W", "surface": "bare Au(111)", "series": ["Adsorption of WF6 on the close-packed faces of bare metals, changing the metal"], "definition": "The energy of the slab with one adsorbate, less those of the relaxed clean slab and the free adsorbate, so that a negative one means binding. It has no zero-point, thermal or spin–orbit term.", "method": "Plane-wave PAW DFT, with a dipole correction and Gaussian smearing of 0.2 eV, extrapolated to none. r²SCAN+rVV10 relaxed the slabs at a cutoff of 570 eV with a shifted 2×2 mesh, and their energies are single points with a shifted 4×4 mesh. rev-vdW-DF2 and vdW-DF2 each relaxed the lowest structure and its references again, with no search of its own (so a looser form may be lower in it) and with the slab scaled to its own lattice, at 510 eV (570 for vdW-DF2). The free adsorbate is in a box, at Γ with 0.01 eV of smearing. The DFT code's cutoffs are the middle of a smooth edge, and its single points have its search for lower electronic states. The slab's runs have no spin, and that with the adsorbate was tested for a magnetic state.", "slab": "The slab was cut from the bulk crystal, with 4 atomic layers. The lowest 2 are held at the bulk's places. Its cell has 64 Au, and one adsorbate on one side, which is 0.86 per nm².", "search": "The learned potential PET-MAD with D3 and another learned potential proposed poses from 240 starts and 48 further moves. DFT took a few steps in 10 trials, and went on to relax 4. The search was for the whole molecule, and didn't look for its reactions, whose products may lie much lower. Starts were put in contact, so a barrier may lie between the gas and a structure here.", "known_errors": "Against 16 measured energies of NH₃ and small organic molecules on Cu, Ag, Au and Pt, r²SCAN+rVV10 failed our check. It missed them by 0.22 eV on average (31% of their mean), always binding too strongly, and changes between like cases by 0.22 eV (42%). The other methods' errors in the energies were 11% in rev-vdW-DF2, 34% in vdW-DF2 and 55% in RPBE (4 cases). None of those adsorbates had F or W. Against the RPA on its own structures, on Cu, Ru, Mo and TiN, r²SCAN+rVV10 bound molecules more strongly by 0.42 eV on average (44%, in 38 cases), and atoms and radicals by 0.45 eV (12%, in 17). rev-vdW-DF2 did so by 21% and 13%. In 70 random cases, two searches that were at least as thorough as this one differed by over 0.05 eV in five (by up to 1.2 eV, or about 50%), and in a sixth only one of them found a minimum with the molecule whole. So a lower structure is missed in a few per cent or more. In 25 cases, 1.3 to 2 times the area moved the energy by 0.02 eV on average (1%), and 0.19 at most. On ten metallic faces two more held layers moved CO's and O's energies by 0.06 eV on average (2%), and by 0.13 at most.", "notes": ["The slab lacks the real face's herringbone reconstruction."], "adsorption_energy_eV": {"r²SCAN+rVV10": -0.41, "rev-vdW-DF2": -0.26, "vdW-DF2": -0.33}, "agreement": "The 3 functionals agree on the sign. They span 0.15 eV, or 37% of r²SCAN+rVV10's value.", "in_r²SCAN+rVV10": {"geometry": {"about": "A bond here is a distance within 0.4 Å of the sum of two covalent radii, or 0.3 Å with H.", "binding": "No atom of it is within bonding distance of the surface, and it has no ordinary hydrogen bond.", "pair_that_comes_nearest_to_a_bond_ang": {"adsorbate F to surface Au": 2.96}, "height_of_its_lowest_F_over_the_outermost_Au_ang": 2.91, "its_most_changed_bonds_free_and_adsorbed_ang": {"W–F": [[1.838, 1.852], [1.838, 1.852], [1.838, 1.851], [1.838, 1.84]]}, "largest_move_in_the_slab_but_for_H_ang": {"Au": 0.02}, "shortest_distance_to_its_periodic_images_ang": 8.97}, "parts_of_the_energy_eV": {"straining_the_slab": 0.0, "straining_the_adsorbate": 0.01, "joining_the_two_in_those_shapes": -0.42}, "rVV10's_term_within_the_whole_eV": -0.29, "bader_charges_e": {"net_on_the_adsorbate's_atoms": -0.17}, "dipole_of_the_free_adsorbate_debye": 0.0, "work_function_clean_and_covered_eV": [5.26, 5.46], "d_band_centre_of_the_clean_site_from_the_fermi_level_eV": {"Au": -3.66}, "structure": {"about": "In Å, from the slab's nearest atom, with z along the outward normal.", "cell_ang": [[11.597, 0.0, 0.0], [-5.799, 10.044, 0.0], [0.0, 0.0, 28.0]], "adsorbate": ["W 0.23 1.53 4.02", "F 0.62 2.99 5.07", "F -0.15 0.07 2.95", "F 1.67 1.93 2.93", "F -0.85 2.58 2.95", "F 1.32 0.47 5.07", "F -1.21 1.13 5.09"], "nearest_atoms_of_the_slab": ["Au 0.00 0.00 0.00", "Au 1.45 2.52 0.00", "Au -1.46 2.51 0.01", "Au 2.90 0.00 0.02", "Au 0.00 5.03 0.02", "Au 4.35 2.51 0.02", "Au -2.90 0.00 0.02", "Au -1.45 -2.51 0.02", "Au 1.45 -2.51 0.02", "Au -2.90 5.03 0.02"]}}, "as_the_other_functionals_relaxed_it": {"rev-vdW-DF2": {"lattice_longer_by_percent": 0.8, "distance_from_its_F_to_Au_ang": 3.14}, "vdW-DF2": {"lattice_longer_by_percent": 6.2, "distance_from_its_F_to_Au_ang": 3.14}}, "orbital_levels_from_the_vacuum_eV": {"about": "An empty level within 1.2 eV of the vacuum is left out.", "r²SCAN+rVV10": {"free_adsorbate": {"highest_filled": -11.17, "lowest_empty": -5.23}}}, "runs_below": "They are those on the slab with its adsorbate, and any that ran out of memory. The references' had like inputs, and are left out with their warnings. The first steps were stopped after six on purpose, which the DFT code can call a failure.", "run_times": ["relaxations with a learned potential, and not DFT (71 atoms): 11 s on one shared H100.", "search for poses with the learned potential PET-MAD-S 1.6.0 and D3 (71 atoms): 595 s on 16 vCPUs (Intel Xeon).", "r²SCAN+rVV10 first steps from several poses in the DFT code, 3 runs (71 atoms): 1,090 to 2,665 s each on 8 vCPUs (Intel Xeon).", "r²SCAN+rVV10 relaxation, 4 runs (71 atoms): 79 to 101 s each on 8 vCPUs (AMD EPYC).", "r²SCAN+rVV10 single point (71 atoms): 1,240 s on 32 vCPUs (Intel Xeon).", "r²SCAN+rVV10 single point, 2 runs (71 atoms): 282 to 330 s each on 16 vCPUs (AMD EPYC).", "rev-vdW-DF2 relaxation (71 atoms): 319 s on 8 vCPUs (AMD EPYC).", "rev-vdW-DF2 single point (71 atoms): 97 s on 16 vCPUs (AMD EPYC).", "vdW-DF2 relaxation (71 atoms): 494 s on 8 vCPUs (AMD EPYC).", "vdW-DF2 single point (71 atoms): 159 s on 16 vCPUs (Intel Xeon)."]}